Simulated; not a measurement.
{"formula": "BaAs2O6", "space_group": "P-31m", "property": "Bader charges", "method": {"name": "r²SCAN, with Bader's analysis of the density", "program": "our DFT code", "known_error": "In our tests on over 100 crystals, our DFT code's and VASP's mean charges of an element differed by 0.01 e in the median, and by about 0.3 e at most, in perchlorates, where our DFT code's match a calculation with all the electrons."}, "notes": ["A Bader charge is not an oxidation state: in a salt it's usually smaller, and in an alloy it also counts how the atoms share the space.", "Our own script averages the atoms' charges, and gives any maximum of the density on a bond between two like atoms of a non-metal or metalloid to those atoms.", "The remaining notes are on the crystal's structure and ground state.", "The gap in r²SCAN is typically 20 to 30% too narrow, by our tests."], "values": {"mean_charges_e": {"Ba": 1.71, "As": 2.86, "O": -1.24}, "mean_basin_volumes_Å3": {"Ba": 25.7, "As": 6.0, "O": 14.0}}, "structure": {"cell": {"a": 4.898, "c": 5.867}, "sites": [["Ba", "1a", 0, 0, 0], ["As", "2d", "1/3", "2/3", 0.5], ["O", "6k", 0.3873, 0, 0.3221]], "relaxed_in": "r²SCAN", "starting_structure": "a calculated one from the Open Quantum Materials Database"}, "ground_state": {"method": "r²SCAN", "program": "our DFT code", "energy_above_hull_meV_per_atom": 0, "magnetic_order": "none"}, "run_times": {"this_property": ["Our DFT code, r²SCAN single point with Bader charges (9 atoms, 448 k-points): 15 s on 4 vCPUs (AMD EPYC)."]}}